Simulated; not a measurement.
{"formula": "BaMn2As2", "space_group": "I4/mmm", "property": "relaxed structure and ground state", "method": {"name": "r²SCAN0", "program": "dft", "in_general": "The crystal is relaxed with density functional theory in a plane-wave PAW code, using r²SCAN0, a hybrid of r²SCAN with a quarter of exact exchange, with spin. DFT starts from a learned potential's guess (PET-MAD or PET-OMat) where that lies near the starting structure, and from the starting structure too where the guess goes far. A few collinear magnetic orders are tried wherever a moment survives, and the relaxation keeps the starting symmetry unless such an order lowers it. All this is at 0 K, for perfectly ordered crystals, without zero-point energy, spin–orbit coupling, a Hubbard U or long-range dispersion forces. Here r²SCAN relaxes each crystal first and searches its magnetic orders. r²SCAN0 then relaxes it again on a coarser k-mesh, and its energy is corrected to the usual mesh by the change that r²SCAN shows between the two. In HSE06, where we tested it, that leaves an error of about 2 meV per atom in an insulator, and up to 20 in a metal. Where both functionals give a crystal no moments and a gap of over 0.15 eV, and r²SCAN shows that the coarser mesh displaces its structure, that is corrected in the same way."}, "structure": {"cell": {"a": 4.232, "c": 13.658}, "sites": [["Ba", "2a", 0, 0, 0], ["Mn", "4d", 0, 0.5, 0.25], ["As", "4e", 0, 0, 0.3616]], "relaxed_in": "r²SCAN0", "starting_structure": "a calculated one from the Materials Project", "before_relaxation": {"space_group": "I4/mmm", "cell": {"a": 4.264, "c": 13.381}, "sites": [["Ba", "2a", 0, 0, 0], ["Mn", "4d", 0, 0.5, 0.25], ["As", "4e", 0, 0, 0.3619]]}}, "values": {"volume_Å3_per_atom": 24.47, "density_g_per_cm3": 5.39, "formation_energy_eV_per_atom": -1.116, "band_gap_eV": 1.95, "least_direct_gap_eV": 2.27, "magnetic_order": "antiferromagnetic", "net_spin_moment_μB_per_formula_unit": 0.0, "largest_atomic_spin_moment_μB": 4.36}, "notes_on_the_results": {"notes": ["Relaxed BaMn₂As₂: space group I4/mmm, 5 atoms in the primitive cell, 24.47 Å³ per atom, 5.39 g/cm³", "Neighbours: Ba has 8 As at 3.54 Å [BaAs₈ cube]. Mn has 4 As at 2.61 Å and 4 Mn at 2.99 Å [MnAs₄ tetrahedron]. As has 4 Mn at 2.61 Å and 4 Ba at 3.54 Å.", "DFT ends in this structure both from the starting structure and from a learned potential's guess. Those two relaxations were in r²SCAN, from whose result r²SCAN0 went on.", "Formation energy: −1.116 eV per atom, from bcc Ba (space group Im-3m), antiferromagnetic δ-Mn (space group Im-3m, not its usual form) and grey As (space group R-3m).", "Magnetism: antiferromagnetic, with no net moment. Spins are opposed in all of the Mn–Mn pairs at 2.99 Å and in none at 4.23 Å. The spins form alternating (101) layers, 2.0 Å apart. The moments within atomic spheres, whose radii are about 0.4 of each atom's shortest bond and so grow with it, are Mn ±4.36 μB. r²SCAN searched the magnetic orders from seven collinear starts, and its best with opposed spins was then relaxed in r²SCAN0, as were parallel spins. In r²SCAN0 it lies 268 meV per Mn below them. On r²SCAN0's own k-mesh, which can miss the band edges, the parallel state's gap is 0.60 eV, against this one's 1.97. In r²SCAN itself, the best order with opposed spins lies 441 meV per Mn below parallel spins. The parallel state has little or no gap there.", "r²SCAN had relaxed the crystal to 23.37 Å³ per atom.", "Band gap (r²SCAN0): 1.95 eV, indirect, from Γ to a point near k = (0, 0, 0.74). The least direct gap is 2.27 eV, at Γ. On this structure r²SCAN's gap is 0.67 eV, and its least direct gap is 0.91 eV. Here k is in the reciprocal axes of the conventional cell."]}, "run_times": {"this_calculation": ["r²SCAN single point, 16 runs (spin-polarised): from 5 s (5 atoms, 75 k-points) to 21 s (5 atoms, 800 k-points) on 4 vCPUs, summing to 2.9 min.", "r²SCAN single point (10 atoms, 144 k-points, spin-polarised, light settings): 8 s on 16 vCPUs (AMD EPYC).", "r²SCAN relaxation, 4 runs (5 atoms, spin-polarised): from 11 s (147 k-points, 3 steps) to 31 s (400 k-points, 8 steps) on 4 vCPUs (AMD EPYC), summing to 73 s.", "r²SCAN relaxation (10 atoms, 100 k-points, spin-polarised, 6 steps): 12 s on 16 vCPUs (AMD EPYC).", "r²SCAN0 single point, 2 runs (5 atoms, 75 k-points, spin-polarised): 18 to 46 s each on 16 vCPUs (AMD EPYC).", "r²SCAN0 single point, 3 runs (5 atoms, 75 k-points, spin-polarised): 39 to 82 s each on 16 vCPUs (AMD EPYC), summing to 3.3 min.", "r²SCAN0 single point, with its SCF unconverged (5 atoms, 75 k-points, spin-polarised): 26 s on 16 vCPUs (AMD EPYC).", "r²SCAN0 relaxation, 2 runs (5 atoms, 75 k-points, spin-polarised): 65 s (6 steps) and 76 s (5 steps) on 16 vCPUs.", "r²SCAN single point with band energies, 2 runs (5 atoms, 400 k-points, spin-polarised): 17 s (bands at 10 k-points) and 43 s (bands at 112 k-points) on 4 vCPUs (AMD EPYC).", "r²SCAN0 single point with band energies, 2 runs (5 atoms, 75 k-points, bands at 1 k-point, spin-polarised): 30 to 43 s each on 16 vCPUs (AMD EPYC).", "Together these used 2.7 vCPU-hours."]}}